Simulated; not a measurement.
{"formula": "Na3Sc2PuS6", "space_group": "C2/m", "property": "Bader charges", "method": {"name": "r²SCAN, with Bader's analysis of the density", "program": "our DFT code", "known_error": "In our tests on over 100 crystals, our DFT code's and VASP's mean charges of an element differed by 0.01 e in the median, and by about 0.3 e at most, in perchlorates, where our DFT code's match a calculation with all the electrons."}, "notes": ["A Bader charge is not an oxidation state: in a salt it's usually smaller, and in an alloy it also counts how the atoms share the space.", "Our own script averages the atoms' charges, and gives any maximum of the density on a bond between two like atoms of a non-metal or metalloid to those atoms.", "The values leave out spin–orbit coupling.", "The remaining notes are on the crystal's structure and ground state.", "A partly filled 5f shell has several states in r²SCAN, and a calculation can end in one that is up to 0.1 eV per atom above the lowest, with another gap and another ranking of the magnetic orders.", "r²SCAN puts the filled 5f levels of plutonium too high and the empty ones too low, so the real gap may be much wider than r²SCAN's.", "With spin–orbit coupling a gap in r²SCAN is usually too narrow, so it needn't be nearer the real one than the gap without.", "r²SCAN can choose the wrong magnetic order, or give one to a crystal that really has none."], "caution": "The crystal's structure or ground state is in some doubt; see the notes after the results.", "structure": {"cell": {"a": 6.723, "b": 11.604, "c": 6.948, "beta": 108.87}, "sites": [["Na", "2a", 0, 0, 0], ["Na", "4g", 0, 0.335, 0], ["Sc", "4h", 0, 0.1669, 0.5], ["Pu", "2d", 0, 0.5, 0.5], ["S", "4i", 0.2231, 0, 0.7222], ["S", "8j", 0.2495, 0.3248, 0.7207]], "relaxed_in": "r²SCAN", "starting_structure": "a calculated one from the Alexandria database"}, "values": {"mean_charges_e": {"Na": 0.86, "Sc": 1.89, "Pu": 1.82, "S": -1.36}, "mean_basin_volumes_Å3": {"Na": 9.2, "Sc": 10.3, "Pu": 19.9, "S": 31.4}}, "ground_state": {"method": "r²SCAN", "program": "our DFT code", "energy_above_hull_meV_per_atom": 13, "magnetic_order": "antiferromagnetic", "kind_of_order_is_decided_in_this_method": false}, "notes_on_the_results": {"notes": ["The remaining notes are on the crystal's structure and ground state.", "The ground state's moments on plutonium are the spins alone, without the orbital moments that spin–orbit coupling brings. The real moments on plutonium, and their order, may be quite different, or they may vanish.", "The magnetic order is undecided, since the lowest states are too close to rank with confidence."]}, "run_times": {"this_property": ["Our DFT code, r²SCAN single point with Bader charges (24 atoms, 90 k-points, spin-polarised): 13 min on 16 vCPUs (Intel Xeon)."]}}